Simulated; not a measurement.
{"formula": "KBiP2S7", "space_group": "P2_1/c", "property": "effective masses", "method": {"name": "r²SCAN+rVV10 without spin–orbit coupling or phonons, as the bare bands' conductivity masses, averaged over each edge's carriers at 300 K", "program": "The DFT code and BoltzTraP2 26.3.1"}, "notes": ["A carrier's mass is the harmonic mean over directions.", "The distance to the next band is the least at one k-point, among the states within 0.1 eV of the edge.", "Spin–orbit coupling on its heavy atoms can change the masses markedly.", "Coordinates of k are in the reciprocal axes of the conventional cell.", "The remaining notes are on the crystal's structure and ground state.", "Without spin–orbit coupling, the gap in r²SCAN+rVV10 of a compound of Pb, Bi or Po can be far wider than the real one, as it is in PbTe and Bi₂Te₃.", "With spin–orbit coupling a gap in r²SCAN+rVV10 is usually too narrow, so it needn't be nearer the real one than the gap without."], "caution": "Some of these results are doubtful; see the notes after them.", "structure": {"cell": {"a": 9.507, "b": 12.283, "c": 9.115, "beta": 90.35}, "sites": [["K", "4e", 0.1151, 0.1911, 0.1267], ["Bi", "4e", 0.3426, 0.639, 0.6204], ["P", "4e", 0.2203, 0.6028, 0.9805], ["P", "4e", 0.319, 0.0372, 0.8008], ["S", "4e", 0.1149, 0.7072, 0.1113], ["S", "4e", 0.1218, 0.5532, 0.7943], ["S", "4e", 0.1651, 0.5295, 0.4263], ["S", "4e", 0.2477, 0.0523, 0.5799], ["S", "4e", 0.3469, 0.1955, 0.8509], ["S", "4e", 0.4067, 0.6728, 0.9293], ["S", "4e", 0.4956, 0.5549, 0.3135]], "relaxed_in": "r²SCAN+rVV10", "starting_structure": "a calculated one from the Materials Project"}, "values": {"electron_mass_mₑ": 1.4, "electron_masses_by_direction_mₑ": {"at 8° from the normal to the ab plane": 0.83, "along b": 1.8, "at 8° from a": 3.1}, "electron_density_of_states_mass_mₑ": 2.8, "effective_density_of_conduction_states_at_300_K_per_cm3": 1.2e+20, "conduction_bottom_at": "near k = (0.18, 0, 0.27)", "distance_to_the_next_conduction_band_eV": 0.0, "hole_mass_mₑ": 4.3, "hole_masses_by_direction_mₑ": {"at 10° from c": 3.2, "along b": 3.5, "at 10° from the normal to the bc plane": 9.2}, "hole_density_of_states_mass_mₑ": 7.1, "effective_density_of_valence_states_at_300_K_per_cm3": 4.8e+20, "valence_top_at": "near k = (0.29, 0, −0.4)", "distance_to_the_next_valence_band_eV": 0.0}, "ground_state": {"method": "r²SCAN+rVV10", "program": "dft", "energy_above_hull_meV_per_atom": 0, "magnetic_order": "none"}, "notes_on_the_results": {"notes": ["The remaining notes are on the crystal's structure and ground state.", "The ground state's band edges weren't searched for again with spin–orbit coupling, so its gap with that may be too wide."], "on_the_method": {"known_error": "We have no test on bands as narrow as its holes', whose masses depend strongly on the functional, and whose real carriers often hop as small polarons."}}, "run_times": {"this_property": ["r²SCAN+rVV10 single point with band energies, 7 runs (44 atoms, 12 k-points): from 16 s (bands at 2 k-points) to 2.5 min (bands at 320 k-points) on 16 vCPUs (AMD EPYC), summing to 9.4 min.", "BoltzTraP2, band interpolation and Boltzmann transport (44 atoms, 18 bands, 595 irreducible k-points): 15 s on 4 vCPUs (AMD EPYC).", "Together these used 2.5 vCPU-hours."]}}